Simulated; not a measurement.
{"formula": "Pt5Ag2ZnB2", "space_group": "P4/mbm", "property": "optical response and colour of a metal", "method": {"name": "r²SCAN", "program": "dft", "known_error": "In our tests on 21 metals, its reflectance near 633 nm missed the measured one by 4 percentage points in the median, but by 19 to 28 in copper, TiN and AuAl₂, and in an earlier test by 38 in VN."}, "notes": ["The spectrum is that of independent particles, without local fields or spin–orbit coupling. The free electrons' damping isn't calculated, but taken as 0.1 eV. The transitions between bands are smeared by 0.1 eV, and their lifetimes, which would smooth peaks and dips, are left out.", "A reflectance is a flat surface's at normal incidence, and the colour is that of its mirror reflection in daylight. They and ε are means over polarisations. The film is free-standing and has that mean ε, and the sunlight is AM1.5G. The sphere is far smaller than the wavelength, and a value for a range is a mean over photon energy.", "r²SCAN puts the filled d bands of Ag too high, so any transitions from them begin too low, in a true metal by some tenths of an eV.", "The lowest plasmon is taken as the first energy at which ε₁ rises through zero with an ε₂ under 2, or under 5 if that zero is sharp. The strongest peak of energy loss can lie far higher. Over 8 eV ε₁ often grazes zero, so the plasmon can be many eV wide, and another zero could have counted. Its energy hasn't been tested against measurement."], "structure": {"cell": {"a": 9.928, "c": 2.803}, "sites": [["Pt", "2c", 0, 0.5, 0.5], ["Pt", "8j", 0.0527, 0.2214, 0.5], ["Ag", "4g", 0.188, 0.688, 0], ["Zn", "2a", 0, 0, 0], ["B", "4g", 0.3702, 0.8702, 0]], "relaxed_in": "r²SCAN", "starting_structure": "a calculated one from the Alexandria database"}, "values": {"unscreened_plasma_energy_of_free_electrons_eV": 4.44, "least_unscreened_plasma_energy_over_polarisations_eV": 3.92, "polarisation_of_plasmon_and_onset": "along c", "lowest_plasmon_eV": 15.61, "interband_onset_eV": null, "reflectance_percent": {"450 nm": 51, "550 nm": 53, "633 nm": 56, "650 nm": 57}, "permittivity_at_633_nm": {"ε1": -4.5, "ε2": 17}, "interband_ε2": {"0.5 eV": 72, "0.75 eV": 57, "1 eV": 38, "1.25 eV": 26, "1.5 eV": 24, "2 eV": 16, "3 eV": 11, "5 eV": 7.3}, "plasmonic_quality_−ε1/ε2_at_633_nm": 0.26, "colour_CIELAB": {"L*": 78, "a*": 1, "b*": 2, "C*": 3}, "sunlight_absorbed_by_an_opaque_piece_percent": 39, "daylight_through_a_10_nm_film_percent": 28, "width_of_hyperbolic_range_eV": 0.0, "absorption_of_a_small_sphere_in_water_um2_per_um3": {"400 to 700 nm": 18, "700 to 1350 nm": 5.4}, "mean_interband_ε2_from_800_to_2500_nm": 41}, "ground_state": {"method": "r²SCAN", "program": "dft", "energy_above_hull_meV_per_atom": 52, "magnetic_order": "none"}, "notes_on_the_results": {"notes": ["The free electrons' plasma energy is 4.44 eV (3.9 across c and 5.3 along c). The plasmon is given for light polarised along c, where the crystal conducts best. That polarisation's ε₁ first rises through zero at 1.95 eV, but with an ε₂ of 13 that is too damped to count as a plasmon. The lowest zero that is sharp, or has little loss, is the plasmon at 15.61 eV.", "For light polarised along c, the ε₂ of the transitions between bands is already over 1 at 0.3 eV, the lowest energy that is looked at, so no onset is given. A clear window, in which it stays under 1 just above the plasmon, is looked for only where the plasmon lies under 5 eV.", "At 633 nm, by axis, ε is −6.8 + 19i across c and 0.03 + 13i along c. Depending on the polarisation, it reflects 61% across c and 47% along c, a contrast of 14 points.", "The absorption of a small sphere of it in water has no strong, clear peak between 0.5 and 5 eV, but rises to 60 μm² per μm³ by 5 eV. The sphere's plasmon needs ε₁ near −3.5 and a small ε₂.", "From 1.96 eV to 4.52 eV, ε₁ is negative for one polarisation and positive for another, and that is the widest of several such stretches. But to count as hyperbolic it has to be larger in size than ε₂ in both, and no such range is 0.05 eV wide. Within that stretch it comes nearest at 3.00 eV, where ε is −3.0 + 11i across c and 3.1 + 11i along c."]}, "run_times": {"this_property": ["r²SCAN single point with independent-particle optics (20 atoms, 198 k-points, 99-point k-mesh for the optics, 286 bands, k·p interpolation between the k-points): 6.9 min on 4 vCPUs (Intel Xeon)."]}}